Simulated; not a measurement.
{"conductor": "Ru2Al3 (Os2Al3 type)", "space_group": "I4/mmm (139)", "shape": "a free-standing (110) film", "atoms_in_the_bare_cut's_repeat": "Al3Ru2", "nominal_thickness_nm_at_r²SCAN's_lattice": 0.22, "series": ["The (110) films of Ru2Al3 (Os2Al3 type)"], "about": "The ballistic conductance counts the channels that are open along the current, with the atoms at rest. It's the most that this perfect periodic structure could pass, with ideal contacts, and isn't a resistivity: a real line conducts far less once it's longer than a mean free path, and roughness can scatter its surface's states most.", "method": "Plane-wave PAW DFT in VASP, in r²SCAN, PBEsol and RPBE, at 450 eV, with the datasets Al and Ru_pv, about 15 Å of vacuum and no dipole correction. The structure is r²SCAN's, and in PBEsol and RPBE it's scaled evenly to that method's own bulk volume, without being relaxed again. The self-consistent run, which gives the work function, has a Gaussian smearing of 0.06 eV, and k-points that span 60 Å or more. In its fixed potential we took the bands and their slopes at 1048 k-points in r²SCAN, on a mesh that is 4 times as fine near the Fermi level. Our own script then continued each level linearly across its cell of that mesh, found the chemical potential at 300 K, and averaged the number of open channels over the electrons' energies. The bulk's values are calculated likewise, along the same direction. The nominal thickness is that of a layer that holds the conductor's atoms at the bulk's mean volume for an atom. The excess energy is at 0 K, over as much of the bulk crystal as its atoms make. 1 fΩ m² is 10⁻¹⁵ Ω m², and one quantum is 77.5 µS.", "structure_found_by": "It's a flat cut through the crystal. It keeps r²SCAN's bulk lattice along its plane, in the shortest repeat. PBEsol relaxed all its atoms, both as cut and from a shaken start with no symmetry. The shaken one ended no lower, to within 4 meV, so r²SCAN then relaxed the other. Longer repeats and other packings weren't searched, so it needn't be the lowest form, and a real film might reconstruct or break up. r²SCAN's relaxation has 0.1 eV of smearing, and k-points that span 40 Å or more. With those it also tried a start with parallel moments and one with mixed signs. The cell is 0.769 eV lower with moments, so it was relaxed again with them, and the other methods start from those. Each method's final run also started from larger moments, whose state is taken, with no further relaxation, if it's over 3 meV lower. Another magnetic order may be lower still.", "tests": "Our sums gave free electrons' exact conductance within 1% in one, two and three dimensions, but they can miscount at a node or a small gap, usually upwards, unless the mesh there is very fine. Several metals' bulk conductances are within about 1% of those that a second code, our DFT code, gave by another method, and CoSi's and CuAl2's within 3%. A finer mesh moved most tested bulks' by at most about 1%. In seven films, of Cu, Ru, Mo, NiAl, MoP, CoSi and NbAs, a cutoff of 600 eV, 5 Å more vacuum, denser k-points or a finer mesh for the bands moved r²SCAN's conductance by at most 1.1%, its excess energy by 0.4% and its work function by 0.03 eV (0.7%). ", "lab_check": "The conductance hasn't been checked against measurements. The work functions missed our check, on 24 clean faces of ten elements, in films of 1.5 nm or more, against Derry, Kern and Worth's recommended values (as arXiv:1902.07811 quotes them). On average r²SCAN's were 0.28 eV (5.9%) off, PBEsol's 0.20 eV (4.2%) and RPBE's 0.41 eV (8.7%), mostly too low, where our mark was 5%. Their changes between faces were 38 to 43% off, against a mark of 35%, though about 89% had the right sign.", "doubts": ["Some of these results are doubtful; see the notes after them."], "results": {"r²SCAN": {"ballistic_conductance_along": {"[1-10]": {"in_quanta_of_2e2_over_h_per_nm_of_width": 4.14, "per_area_of_the_cross_section_per_fOhm_m2": 1.48, "the_bulk's_per_fOhm_m2": 0.514, "over_the_bulk's": 2.87, "quanta_with_the_chemical_potential_shifted_by_eV": {"-0.2": 3.7, "-0.1": 4.1, "+0.1": 4.12, "+0.2": 4.06}, "percent_in_the_up_spin": 50, "conductivity_over_the_bulk's_if_all_states_had_one_lifetime": 3.5}, "[1-1-1]": {"in_quanta_of_2e2_over_h_per_nm_of_width": 2.51, "per_area_of_the_cross_section_per_fOhm_m2": 0.895, "the_bulk's_per_fOhm_m2": 0.327, "over_the_bulk's": 2.74, "quanta_with_the_chemical_potential_shifted_by_eV": {"-0.2": 2.64, "-0.1": 2.67, "+0.1": 2.42, "+0.2": 2.34}, "percent_in_the_up_spin": 50, "conductivity_over_the_bulk's_if_all_states_had_one_lifetime": 2.84}}, "density_of_states_at_the_chemical_potential_per_eV_and_atom_of_the_conductor": 0.572, "the_bulk's_density_of_states": 0.234, "work_function_eV": 4.64, "excess_energy_eV_per_atom": 1.67, "excess_energy_per_nominal_surface_J_m2": 2.15, "moments_in_the_atoms'_spheres_muB": {"least": -1.08, "most": 1.08, "sum": 0.0}}, "PBEsol": {"lengths_scaled_by": 0.9988, "ballistic_conductance_along": {"[1-10]": {"in_quanta_of_2e2_over_h_per_nm_of_width": 3.89, "per_area_of_the_cross_section_per_fOhm_m2": 1.39, "the_bulk's_per_fOhm_m2": 0.518, "over_the_bulk's": 2.68, "quanta_with_the_chemical_potential_shifted_by_eV": {"-0.2": 3.48, "-0.1": 3.69, "+0.1": 3.77, "+0.2": 3.53}, "percent_in_the_up_spin": 50, "conductivity_over_the_bulk's_if_all_states_had_one_lifetime": 2.99}, "[1-1-1]": {"in_quanta_of_2e2_over_h_per_nm_of_width": 2.45, "per_area_of_the_cross_section_per_fOhm_m2": 0.872, "the_bulk's_per_fOhm_m2": 0.331, "over_the_bulk's": 2.63, "quanta_with_the_chemical_potential_shifted_by_eV": {"-0.2": 2.76, "-0.1": 2.59, "+0.1": 2.24, "+0.2": 2.07}, "percent_in_the_up_spin": 50, "conductivity_over_the_bulk's_if_all_states_had_one_lifetime": 2.49}}, "density_of_states_at_the_chemical_potential_per_eV_and_atom_of_the_conductor": 0.67, "the_bulk's_density_of_states": 0.255, "work_function_eV": 4.72, "excess_energy_eV_per_atom": 1.797, "excess_energy_per_nominal_surface_J_m2": 2.32, "moments_in_the_atoms'_spheres_muB": {"least": -0.92, "most": 0.92, "sum": 0.0}}, "RPBE": {"lengths_scaled_by": 1.0128, "ballistic_conductance_along": {"[1-10]": {"in_quanta_of_2e2_over_h_per_nm_of_width": 3.9, "per_area_of_the_cross_section_per_fOhm_m2": 1.37, "the_bulk's_per_fOhm_m2": 0.501, "over_the_bulk's": 2.74, "quanta_with_the_chemical_potential_shifted_by_eV": {"-0.2": 3.49, "-0.1": 3.77, "+0.1": 3.83, "+0.2": 3.62}, "percent_in_the_up_spin": 50, "conductivity_over_the_bulk's_if_all_states_had_one_lifetime": 3.28}, "[1-1-1]": {"in_quanta_of_2e2_over_h_per_nm_of_width": 2.39, "per_area_of_the_cross_section_per_fOhm_m2": 0.841, "the_bulk's_per_fOhm_m2": 0.322, "over_the_bulk's": 2.61, "quanta_with_the_chemical_potential_shifted_by_eV": {"-0.2": 2.63, "-0.1": 2.55, "+0.1": 2.24, "+0.2": 2.09}, "percent_in_the_up_spin": 50, "conductivity_over_the_bulk's_if_all_states_had_one_lifetime": 2.61}}, "density_of_states_at_the_chemical_potential_per_eV_and_atom_of_the_conductor": 0.653, "the_bulk's_density_of_states": 0.265, "work_function_eV": 4.51, "excess_energy_eV_per_atom": 1.478, "excess_energy_per_nominal_surface_J_m2": 1.86, "moments_in_the_atoms'_spheres_muB": {"least": -0.99, "most": 0.99, "sum": 0.0}}, "PBEsol+SOC": {"no_result": "It's magnetic in PBEsol, and we added spin–orbit coupling only where there are no moments."}}, "agreement_on_the_conductance_per_area": {"[1-10]": {"range_across_methods_as_percent_of_their_mean": 7, "it_is": "above the bulk's in every method"}, "[1-1-1]": {"range_across_methods_as_percent_of_their_mean": 6, "it_is": "above the bulk's in every method"}}, "inside_the_film": {"about": "In r²SCAN. The shares of the conductance along [1-10] weigh each state by its projections on the atoms' spheres, which favour d orbitals.", "layers": 1, "percent_of_the_conductance_by_layer_from_the_top": [["Al3Ru2", 100.0]]}, "structure_in_r²SCAN": {"repeat_A": [[4.3502, 0.0, 0.0], [2.1751, 7.1392, 0.0]], "currents'_directions": {"[1-10]": [1.0, 0.0, 0.0], "[1-1-1]": [0.291, 0.957, 0.0]}, "atoms_A": [["Ru", 4.35, 5.584, 7.5], ["Ru", 2.175, 1.555, 7.5], ["Al", 4.35, 2.874, 7.5], ["Al", 2.175, 4.265, 7.5], ["Al", 0.0, 0.0, 7.5]], "their_moments_muB": [-1.1, 1.1, -0.01, 0.01, 0.0]}, "notes_on_the_results": {"doubts": ["It has moments in r²SCAN, unlike the bulk in these runs. r²SCAN tends to overestimate a metal's moments, so they may be too large or spurious."]}, "run_times": ["r²SCAN relaxation of a bulk crystal, in VASP, 2 runs (5 atoms): 352 to 888 s each on 16 vCPUs (Intel Xeon).", "r²SCAN bands of a bulk crystal, in VASP (5 atoms): 6,323 s on 32 vCPUs (AMD EPYC).", "PBEsol relaxation of a bulk crystal, in VASP, 2 runs (5 atoms): 86 to 304 s each on 16 vCPUs (AMD EPYC, Intel Xeon).", "PBEsol bands of a bulk crystal, in VASP (5 atoms): 2,374 s on 32 vCPUs (AMD EPYC).", "RPBE relaxation of a bulk crystal, in VASP, 2 runs (5 atoms): 254 to 398 s each on 16 vCPUs (AMD EPYC).", "RPBE bands of a bulk crystal, in VASP (5 atoms): 2,535 s on 32 vCPUs (AMD EPYC).", "PBEsol bands with spin–orbit coupling of a bulk crystal, in VASP (5 atoms): 25,404 s on 32 vCPUs (AMD EPYC).", "PBEsol relaxation of a film, in VASP, 2 runs (5 atoms): 76 to 113 s each on 16 vCPUs (AMD EPYC).", "r²SCAN relaxation of a film, in VASP, 2 runs (5 atoms): 162 to 813 s each on 16 vCPUs (AMD EPYC).", "r²SCAN single point of a film, in VASP, 3 runs (5 atoms): 153 to 386 s each on 16 vCPUs (AMD EPYC, Intel Xeon).", "r²SCAN bands of a film, in VASP (5 atoms): 5,792 s on 16 vCPUs (AMD EPYC).", "r²SCAN single point of a bulk crystal, in VASP (5 atoms): 2,032 s on 16 vCPUs (AMD EPYC).", "PBEsol bands of a film, in VASP (5 atoms): 2,096 s on 16 vCPUs (AMD EPYC).", "PBEsol single point of a film, in VASP (5 atoms): 137 s on 16 vCPUs (AMD EPYC).", "PBEsol single point of a bulk crystal, in VASP (5 atoms): 258 s on 16 vCPUs (Intel Xeon).", "RPBE bands of a film, in VASP (5 atoms): 1,928 s on 16 vCPUs (Intel Xeon).", "RPBE single point of a film, in VASP (5 atoms): 203 s on 16 vCPUs (AMD EPYC).", "RPBE single point of a bulk crystal, in VASP (5 atoms): 938 s on 16 vCPUs (AMD EPYC)."]}